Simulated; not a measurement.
{"formula": "Ca2IrAuC", "space_group": "P4/mmm", "property": "Mössbauer parameters", "of": {"nucleus": "197Au"}, "method": {"name": "r²SCAN", "program": "dft", "known_error": "Those of linear gold(I) were 11 to 38% too small, and those of square-planar gold(III) up to 1.9 mm/s off, most of all where the measured one is near zero."}, "notes": ["Spin–orbit coupling is left out, which can move the gradients at and beside Ir and Au. In our tests it moved some heavy elements' by next to nothing, and Bi's in Bi₂Se₃ by over half.", "The line was fitted to shifts from −1.47 to +2.45 mm/s, so one outside that range may be further off."], "values": {"sites": {"Au": {"isomer_shift_mm_per_s": null, "quadrupole_splitting_mm_per_s": 0.57, "Vzz_1e21_V_per_m2": 5.42, "asymmetry": 0, "Vzz_axis": "along c"}}}, "structure": {"cell": {"a": 5.123, "c": 3.807}, "sites": [["Ca", "2e", 0, 0.5, 0.5], ["Ir", "1a", 0, 0, 0], ["Au", "1c", 0.5, 0.5, 0], ["C", "1b", 0, 0, 0.5]], "relaxed_in": "r²SCAN", "starting_structure": "a calculated one from the Alexandria database"}, "ground_state": {"method": "r²SCAN", "program": "dft", "energy_above_hull_meV_per_atom": 47, "magnetic_order": "none"}, "notes_on_the_results": {"notes": ["The parameters are for atoms at rest. Velocities are for the γ ray of 77.3 keV. The splitting has the sign of eQVzz, for the ground level's tabulated quadrupole moment Q of +547 mb (Stone, IAEA, INDC(NDS)-0833, 2021).", "At Au the isomer shift comes out as +6.49 mm/s.", "By Löwdin's projections in the DFT code, Au's d orbitals hold 9.76 electrons, and dxy + dx²−y² − (dxz + dyz)/2 − dz² is +0.02, with z along the axis of Vzz. These counts move charge from anions to cations, so they compare only between sites with like neighbours, and to about 0.03 electron. A positive imbalance makes Vzz more positive, but uneven p orbitals, which aren't counted, often outweigh it.", "The isomer shift is against a source in Pt, from the density at the nucleus by a straight line that is fitted to the measured shifts of 12 sites. It misses those by nearly a fifth of their range, so the shift isn't given as a value."]}, "run_times": {"this_property": ["r²SCAN single point with electric field gradients (5 atoms, 3,840 k-points): 47 s on 4 vCPUs (Intel Xeon).", "r²SCAN single point with electric field gradients on a coarser k-mesh as a check (5 atoms, 1,782 k-points): 36 s on 4 vCPUs (Intel Xeon).", "r²SCAN single point (5 atoms, 882 k-points): 13 s on 4 vCPUs (AMD EPYC).", "Together these used 6.4 vCPU-minutes."]}}